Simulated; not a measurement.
{"formula": "Mg6CdZnO8", "space_group": "P4/mmm", "property": "point defect", "of": {"defect": "Li on Zn's site"}, "method": {"name": "r²SCAN supercell at one k-point, searched from several starting structures in PBEsol, corrected for its size, and set against HSE06's band edges", "program": "VASP 6.6.1, with our DFT code for the band edges and the permittivity, and pydefect 0.10.1 for the correction", "known_error": "Twenty-four acceptors' levels were 0.26 eV from measured ones on average, and mostly too deep; formation energies were 0.5 eV off for Schottky and Frenkel pairs, nearly all in halides, and a like calculation of neutral oxygen vacancies was 0.8 eV off."}, "notes": ["Charges from +1 to −1 were calculated, in a supercell of 80 atoms whose images lie 9.6 Å apart. There, at one mean-value k-point, away from Γ, VASP relaxed eight defect structures with PBEsol, and then, with r²SCAN, the best at each charge that the defect held. A relaxation stops, often at its first step in the second functional, once it is predicted to gain under 4 meV more in the first or 8 meV in the second, and that gain is counted. One that runs out of steps may have up to 50 meV left. The size correction (after Kumagai and Oba) uses a static permittivity of 12.9 to 15.3 by axis.", "The remaining notes are on the crystal's structure and ground state.", "The gap of an oxide of Zn, Cd, In or tetravalent Sn in r²SCAN is often half the real one."], "caution": "Some of these results are doubtful; see the notes after them.", "structure": {"cell": {"a": 4.32, "c": 8.57}, "sites": [["Mg", "1a", 0, 0, 0], ["Mg", "1b", 0, 0, 0.5], ["Mg", "4i", 0, 0.5, 0.2565], ["Cd", "1c", 0.5, 0.5, 0], ["Zn", "1d", 0.5, 0.5, 0.5], ["O", "2e", 0, 0.5, 0.5], ["O", "2f", 0, 0.5, 0], ["O", "2g", 0, 0, 0.25], ["O", "2h", 0.5, 0.5, 0.2651]], "relaxed_in": "r²SCAN", "starting_structure": "a calculated one from the Materials Project"}, "values": {"host_band_gap_eV": 2.96, "stable_charges": [0, -1], "transition_levels": [{"charges": "0/-1", "above_valence_band_eV": 0.04, "below_conduction_band_eV": 2.92, "kind": "shallow acceptor"}], "formation_energy_with_fermi_level_at_valence_band_top_eV": {"0": 0.47, "-1": 0.52}, "formation_energy_with_fermi_level_in_mid_gap_eV": -0.96, "growth_for_these_energies": {"favours_the_defect": "most", "chemical_potentials_from_elements_at_0_K_eV": {"Li": -2.47, "Zn": -2.17}, "in_equilibrium_with": ["the phases into which the crystal would decompose, in its place", "O₂ gas at 1000 K and 1 bar", "solid ZnO from the Materials Project", "solid Li₁₀Zn₄O₉ from the Materials Project"]}}, "ground_state": {"method": "r²SCAN", "program": "our DFT code", "energy_above_hull_meV_per_atom": 79, "magnetic_order": "none"}, "notes_on_the_results": {"notes": ["Aligned by the mean electrostatic potential, HSE06's valence-band top lies 0.78 eV below r²SCAN's, and its conduction-band bottom 0.14 eV above r²SCAN's, whose gap is 2.04 eV with the supercell's settings. Unless it is said below, a deep level stays put while those edges move, so its depth changes by that edge's shift.", "The level (0/−1) is shallow: no deeper state of its hole was found by a search that began in PBEsol, and a hydrogen-like model with a calculated band mass of 0.66 free-electron masses binds it by roughly 0.043 eV.", "At a charge of −1, it has 6 O at 2.00 to 2.20 Å, where Zn had 6 O at 2.01 to 2.16 Å.", "These energies put the crystal 79 meV per atom above its competing phases of other formulas, so it is taken as level with them, which narrows the chemical potentials' range or fixes them.", "With the Fermi level at the valence-band top, the formation energy is 3.01 eV at a charge of +1. By these runs that charge is never stable, and in a larger cell the defect may not keep it.", "O₂ is taken as no richer than at 1000 K and 1 bar, and all else is at 0 K. With the Fermi level less than 2.45 eV below the conduction-band bottom its energy is below zero, so it would form until it had pushed the Fermi level back. No growth is in equilibrium with so unstable a crystal. Its own atoms' chemical potentials are on average 0.08 eV higher than those that are used, and one element's may be many times that, which would shift the formation energies, but not the levels.", "Only the nearest neighbours are listed, so longer bonds may be left out. HSE06 often makes so wide a gap too narrow, by a few tenths of an eV or, in the widest, by over 2 eV, so levels may lie further from one edge or both than is given, and one just inside the true gap may be missed. The edges' error also passes into the formation energies of charged states, and of those with a shallow or localised carrier.", "Another form of this crystal is 1 meV per atom lower, so this one may be unstable to a distortion that this supercell can't hold."]}, "run_times": {"this_property": ["Our DFT code, r²SCAN single point (16 atoms, 64 k-points): 8 s on 4 vCPUs (Intel Xeon).", "Our DFT code, HSE06 single point (16 atoms, 64 k-points): 21 s on 16 vCPUs (Intel Xeon).", "Our DFT code, r²SCAN single point with band energies (16 atoms, 128 k-points, bands at 4 k-points): 10 s on 4 vCPUs (Intel Xeon).", "Our DFT code, r²SCAN DFPT Γ-point phonons, permittivity and Born charges with their ground state (16 atoms, 64 k-points, further k-points of its own for the field's response): 37 s on 16 vCPUs (AMD EPYC).", "pydefect, finite-size charge corrections, 12 runs: 2 to 4 s each on 4 vCPUs (AMD EPYC), summing to 30 s.", "Its runs, timed or not, include those on the perfect crystal, and any on an element, but not those behind its hull of competing phases."]}}